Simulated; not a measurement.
{"formula": "C9H16CuN2O7", "space_group": "P-1", "property": "orbital make-up of the electronic states", "method": {"name": "r²SCAN+rVV10, with Löwdin's projections of the states", "program": "our DFT code", "known_error": "In our tests on 61 crystals, our DFT code and VASP agreed within 0.05 eV on a centre and 1 point on a share nine times in ten, but another choice of orbitals often changes a share by 10 to 60% of itself, and typically moves a centre by 0.1 eV, or by 0.3 for an early metal's d and 0.7 for a metal's p."}, "notes": ["Our DFT code projects the states on free atoms' orbitals, made orthogonal by Löwdin's method, and our own script averages over energy, so counts and shares are approximate.", "A shell's centre is the mean energy of the middle 80% of its filled states, over all its element's atoms, and its marks are the means around their 10% and 90% points. Its count includes its share of the bonds, so a formally empty shell has one too.", "What a shell has below the lowest energy that is counted, as in the 2s bands of N, O and F, is left out, so its count can be short.", "Energies are from the valence-band top, and states are counted down to −12 eV. A shell may have gaps between its marks, so its centre is a mean and needn't be a level. Weight in a distant band can pull a mark far out, and the centre too.", "The shares of the highest filled and the lowest empty state are means over any states that are degenerate with them. Those within 0.3 eV can differ, since a flatter band nearby can outweigh that state.", "The rest of the states lies in shells that aren't named, such as most elements' outer s, or in no orbital, as between the atoms. Most metals' empty p shells aren't projected on, so their neighbours' counts and shares take in part of that weight.", "The remaining notes are on the crystal's structure and ground state.", "r²SCAN binds monovalent Cu in oxides too weakly against divalent Cu and the metal, by about 0.1 eV for each Cu atom in our test against measurement. So it makes Cu₂O unstable against CuO and Cu, though the real one is stable.", "Without a U, the gap in r²SCAN+rVV10 of a compound with moments on an open d shell can be several times too narrow.", "r²SCAN+rVV10 can choose the wrong magnetic order, or give one to a crystal that really has none."], "caution": "The crystal's structure or ground state is in some doubt; see the notes after the results.", "values": {"filled_shells": {"N 2p": {"electrons_per_atom": 3.8, "centre_eV": -5.42, "lower_mark_eV": -9.4, "upper_mark_eV": -1.8}, "H 1s": {"electrons_per_atom": 0.5, "centre_eV": -6.39, "lower_mark_eV": -9.1, "upper_mark_eV": -3.4}, "Cu 3d": {"electrons_per_atom": 9.3, "centre_eV": -1.96, "lower_mark_eV": -4.3, "upper_mark_eV": -0.5}, "C 2p": {"electrons_per_atom": 2.6, "centre_eV": -5.51, "lower_mark_eV": -9.2, "upper_mark_eV": -1.8}, "O 2p": {"electrons_per_atom": 4.9, "centre_eV": -4.04, "lower_mark_eV": -8.1, "upper_mark_eV": -1.5}}, "shares_within_0.3_eV_of_the_valence_band_top_percent": {"Cu 3d": 48, "O 2p": 26, "N 2p": 15, "C 2p": 3, "H 1s": 1, "the rest": 6}, "shares_within_0.3_eV_of_the_conduction_band_bottom_percent": {"Cu 3d": 60, "N 2p": 15, "O 2p": 14, "C 2p": 2, "H 1s": 1, "the rest": 7}, "shares_of_the_highest_filled_state_percent": {"Cu 3d": 32, "O 2p": 31, "N 2p": 25, "C 2p": 3, "H 1s": 2, "the rest": 7}, "shares_of_the_lowest_empty_state_percent": {"Cu 3d": 61, "N 2p": 15, "O 2p": 13, "C 2p": 2, "H 1s": 1, "the rest": 7}, "other_spins_edge_below_the_valence_band_top_eV": 0.17, "other_spins_edge_above_the_conduction_band_bottom_eV": 1.17, "top_and_bottom_have_opposite_spins": true}, "structure": {"cell": {"a": 7.668, "b": 8.63, "c": 10.33, "alpha": 74.62, "beta": 70.39, "gamma": 79.61}, "sites": [["N", "2i", 0.0623, 0.4355, 0.2521], ["N", "2i", 0.1832, 0.1701, 0.4092], ["H", "2i", 0.013, 0.086, 0.7535], ["H", "2i", 0.0357, 0.7693, 0.001], ["H", "2i", 0.1156, 0.3555, 0.7465], ["H", "2i", 0.1645, 0.032, 0.8348], ["H", "2i", 0.1759, 0.0521, 0.4617], ["H", "2i", 0.1766, 0.8856, 0.6746], ["H", "2i", 0.1892, 0.0991, 0.2285], ["H", "2i", 0.2765, 0.2151, 0.4378], ["H", "2i", 0.2678, 0.002, 1.0149], ["H", "2i", 0.3171, 0.6148, 0.8645], ["H", "2i", 0.3357, 0.7615, 0.609], ["H", "2i", 0.4122, 0.1067, 0.8999], ["H", "2i", 0.4061, 0.1484, 0.221], ["H", "2i", 0.4238, 0.3404, 0.9853], ["H", "2i", 0.4313, 0.3625, 0.7552], ["H", "2i", 0.4701, 0.709, 0.402], ["Cu", "2i", 0.0471, 0.6761, 0.5492], ["C", "2i", 0.0033, 0.5826, 0.1885], ["C", "2i", 0.0897, 0.6512, 0.0489], ["C", "2i", 0.2089, 0.3498, 0.1792], ["C", "2i", 0.244, 0.5647, 0.9738], ["C", "2i", 0.2558, 0.1823, 0.2559], ["C", "2i", 0.2982, 0.7693, 0.2696], ["C", "2i", 0.3043, 0.4121, 0.0398], ["C", "2i", 0.3716, 0.491, 0.4095], ["C", "2i", 0.4405, 0.6534, 0.3289], ["O", "2i", 0.0848, 0.9927, 0.7954], ["O", "2i", 0.1299, 0.7844, 0.3484], ["O", "2i", 0.2203, 0.4872, 0.511], ["O", "2i", 0.2257, 0.831, 0.594], ["O", "2i", 0.2829, 0.0838, 0.9274], ["O", "2i", 0.352, 0.8475, 0.1458], ["O", "2i", 0.4641, 0.366, 0.3745]], "relaxed_in": "r²SCAN+rVV10", "starting_structure": "a measured one from the Crystallography Open Database"}, "ground_state": {"method": "r²SCAN+rVV10", "program": "our DFT code", "energy_above_hull_meV_per_atom": 135, "magnetic_order": "ferromagnetic", "kind_of_order_is_decided_in_this_method": false}, "notes_on_the_results": {"notes": ["The remaining notes are on the crystal's structure and ground state.", "The magnetic order is undecided, since the lowest states are too close to rank with confidence."]}, "run_times": {"this_property": ["Our DFT code, r²SCAN+rVV10 single point with density of states (70 atoms, 36 k-points, 336-point k-mesh for the density of states, spin-polarised): 4.3 min on 16 vCPUs (AMD EPYC)."]}}